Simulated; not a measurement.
{"material": "amorphous Ta₂Zr₂O₉ on 4H-SiC", "family": "amorphous insulators on GaN and silicon carbide", "design": {"channel": "4H-SiC", "host": "Zr", "guest": "Ta", "share": 0.5, "nitrogen": 0}, "what": "one periodic stack of amorphous Ta₂Zr₂O₉ and 4H-SiC(0001), with two interfaces", "formula": "Ta14Zr14C120H24O75Si120", "method": "Quenched from the melt with the learned potential PET-MAD, and partly relaxed in r²SCAN with the channel's inner planes held. The barriers use this stack's line-up, HSE06 edges for the channel, and dielectric-dependent PBE0 edges for the vibrating glass. The channel is two mirrored halves, whose backs are capped with hydrogen and face each other across a gap.", "check_against_measurements": {"summary": "Barriers for holes were compared with 18 photoemission values from three groups, mostly of simple oxides on GaN. A change of insulator within one group's values was 0.63 eV off, against 1.03 eV for predicting no change, but among the metal oxides alone it was hardly better than predicting no change. Barriers for electrons failed the same check (1.6 eV off, no better than no change), and oxynitrides, the interface's own dipole and the other properties are unchecked.", "properties": {"barrier for holes": {"bar": "missed, with an error in a change of 0.63 eV, where 0.5 was allowed and predicting no change gives 1.03", "least_change_taken_as_resolved": "0.65 eV"}}, "failed": {"barrier for electrons": "an error in a change of 1.63 eV, against a bar of 0.50 and 1.60 for predicting no change"}}, "known_limit": "Against 12 measured cases on GaN and SiC, ten of this method's conduction edges were within about 0.8 eV, as often high as low. MgO's was about 3 eV too low, and that of an oxide of Al and Ti 1.5 eV too high. So a change in the barrier for electrons between insulators was no better than predicting none.", "caveats": ["By our own rule, a cell is partly crystallised if its cations' strongest Bragg peak is over half a perfect crystal's. Glassy ones have 0.15 to 0.4 of it, and some lie between.", "The hybrid's gaps of these glasses can miss those of real films by about 2 eV either way. Silica's is 9.9 eV against a measured 8.9 (Afanas'ev and Stesmans, 2000), and MgO's barriers on GaN are 2.3 eV for holes and 0.1 for electrons, against a measured 1.2 and 2.8 (Supardan and colleagues, 2019)."], "quench_ps": 13.8, "partly_crystallised": false, "strongest_bragg_peak_of_the_cations": 0.264, "barriers_ev": {"electrons": 0.7, "holes": 1.716}, "r2scan_gap_at_one_k_point_ev": 2.663, "largest_force_left_ev_angstrom": 0.12, "structure_from_learned_potential": {"lattice_angstrom": [[9.228, 5.328, 0.0], [-9.228, 5.328, 0.0], [0.0, 0.0, 44.182]], "sites_fractional": [["Si", 0.9954, 0.5017, 0.6212], ["Si", 0.1683, 0.8384, 0.6211], ["Si", 0.9978, 0.0028, 0.622], ["Si", 0.1644, 0.3413, 0.6222], ["Si", 0.3309, 0.673, 0.6203], ["Si", 0.3304, 0.1711, 0.6216], ["Si", 0.4989, 0.5032, 0.6191], ["Si", 0.6668, 0.836, 0.6215], ["Si", 0.4977, 0.0044, 0.6178], ["Si", 0.6624, 0.3332, 0.6183], ["Si", 0.832, 0.6664, 0.6211], ["Si", 0.8292, 0.1686, 0.6196], ["C", 0.1634, 0.6692, 0.6065], ["C", 0.3308, 0.005, 0.6058], ["C", 0.1642, 0.1714, 0.6079], ["C", 0.332, 0.5054, 0.6067], ["C", 0.4997, 0.8361, 0.6065], ["C", 0.4961, 0.3345, 0.6056], ["C", 0.6669, 0.67, 0.6065], ["C", 0.8325, 0.0023, 0.6068], ["C", 0.6647, 0.1685, 0.6046], ["C", 0.8307, 0.5004, 0.606], ["C", 0.9997, 0.8362, 0.6074], ["C", 0.9972, 0.3358, 0.6067], ["Si", 0.1658, 0.667, 0.5636], ["Si", 0.3324, 0.0011, 0.5632], ["Si", 0.1661, 0.1675, 0.5642], ["Si", 0.3327, 0.5009, 0.5636], ["Si", 0.5, 0.8333, 0.5634], ["Si", 0.4989, 0.333, 0.5631], ["Si", 0.667, 0.6674, 0.5636], ["Si", 0.8335, 0.0003, 0.5637], ["Si", 0.6666, 0.167, 0.5625], ["Si", 0.8332, 0.5002, 0.5633], ["Si", 0.0001, 0.8339, 0.564], ["Si", 0.9997, 0.3338, 0.5637], ["C", 0.1667, 0.5, 0.5491], ["C", 0.3333, 0.8333, 0.5491], ["C", 0.1667, 1.0, 0.5491], ["C", 0.3333, 0.3333, 0.5491], ["C", 0.5, 0.6667, 0.5491], ["C", 0.5, 0.1667, 0.5491], ["C", 0.6667, 0.5, 0.5491], ["C", 0.8333, 0.8333, 0.5491], ["C", 0.6667, 1.0, 0.5491], ["C", 0.8333, 0.3333, 0.5491], ["C", 0.0, 0.6667, 0.5491], ["C", 0.0, 0.1667, 0.5491], ["Si", 0.1667, 0.5, 0.5063], ["Si", 0.3333, 0.8333, 0.5063], ["Si", 0.1667, 1.0, 0.5063], ["Si", 0.3333, 0.3333, 0.5063], ["Si", 0.5, 0.6667, 0.5063], ["Si", 0.5, 0.1667, 0.5063], ["Si", 0.6667, 0.5, 0.5063], ["Si", 0.8333, 0.8333, 0.5063], ["Si", 0.6667, 1.0, 0.5063], ["Si", 0.8333, 0.3333, 0.5063], ["Si", 0.0, 0.6667, 0.5063], ["Si", 0.0, 0.1667, 0.5063], ["C", 0.1667, 0.6667, 0.492], ["C", 0.3333, 0.0, 0.492], ["C", 0.1667, 0.1667, 0.492], ["C", 0.3333, 0.5, 0.492], ["C", 0.5, 0.8333, 0.492], ["C", 0.5, 0.3333, 0.492], ["C", 0.6667, 0.6667, 0.492], ["C", 0.8333, 0.0, 0.492], ["C", 0.6667, 0.1667, 0.492], ["C", 0.8333, 0.5, 0.492], ["C", 0.0, 0.8333, 0.492], ["C", 0.0, 0.3333, 0.492], ["Si", 0.1667, 0.6667, 0.4493], ["Si", 0.3333, 0.0, 0.4493], ["Si", 0.1667, 0.1667, 0.4493], ["Si", 0.3333, 0.5, 0.4493], ["Si", 0.5, 0.8333, 0.4493], ["Si", 0.5, 0.3333, 0.4493], ["Si", 0.6667, 0.6667, 0.4493], ["Si", 0.8333, 0.0, 0.4493], ["Si", 0.6667, 0.1667, 0.4493], ["Si", 0.8333, 0.5, 0.4493], ["Si", 0.0, 0.8333, 0.4493], ["Si", 0.0, 0.3333, 0.4493], ["C", 1.0, 0.5, 0.4352], ["C", 0.1667, 0.8333, 0.4352], ["C", 0.0, 0.0, 0.4352], ["C", 0.1667, 0.3333, 0.4352], ["C", 0.3333, 0.6667, 0.4352], ["C", 0.3333, 0.1667, 0.4352], ["C", 0.5, 0.5, 0.4352], ["C", 0.6667, 0.8333, 0.4352], ["C", 0.5, 1.0, 0.4352], ["C", 0.6667, 0.3333, 0.4352], ["C", 0.8333, 0.6667, 0.4352], ["C", 0.8333, 0.1667, 0.4352], ["Si", 1.0, 0.5, 0.3923], ["Si", 0.1667, 0.8333, 0.3923], ["Si", 0.0, 0.0, 0.3923], ["Si", 0.1667, 0.3333, 0.3923], ["Si", 0.3333, 0.6667, 0.3923], ["Si", 0.3333, 0.1667, 0.3923], ["Si", 0.5, 0.5, 0.3923], ["Si", 0.6667, 0.8333, 0.3923], ["Si", 0.5, 1.0, 0.3923], ["Si", 0.6667, 0.3333, 0.3923], ["Si", 0.8333, 0.6667, 0.3923], ["Si", 0.8333, 0.1667, 0.3923], ["C", 0.1667, 0.6667, 0.378], ["C", 0.3333, 0.0, 0.378], ["C", 0.1667, 0.1667, 0.378], ["C", 0.3333, 0.5, 0.378], ["C", 0.5, 0.8333, 0.378], ["C", 0.5, 0.3333, 0.378], ["C", 0.6667, 0.6667, 0.378], ["C", 0.8333, 0.0, 0.378], ["C", 0.6667, 0.1667, 0.378], ["C", 0.8333, 0.5, 0.378], ["C", 0.0, 0.8333, 0.378], ["C", 0.0, 0.3333, 0.378], ["H", 0.1667, 0.6667, 0.3538], ["H", 0.3333, 0.0, 0.3538], ["H", 0.1667, 0.1667, 0.3538], ["H", 0.3333, 0.5, 0.3538], ["H", 0.5, 0.8333, 0.3538], ["H", 0.5, 0.3333, 0.3538], ["H", 0.6667, 0.6667, 0.3538], ["H", 0.8333, 0.0, 0.3538], ["H", 0.6667, 0.1667, 0.3538], ["H", 0.8333, 0.5, 0.3538], ["H", 0.0, 0.8333, 0.3538], ["H", 0.0, 0.3333, 0.3538], ["Si", 0.9984, 0.4972, 0.9999], ["Si", 0.1651, 0.8292, 0.9992], ["Si", 0.0004, 0.0006, 0.0007], ["Si", 0.1685, 0.3324, 0.9984], ["Si", 0.3337, 0.6675, 0.0003], ["Si", 0.3304, 0.1655, 0.9983], ["Si", 0.4983, 0.5011, 0.0003], ["Si", 0.6667, 0.834, 0.0005], ["Si", 0.4949, 0.9988, 0.998], ["Si", 0.6667, 0.3329, 0.9993], ["Si", 0.8319, 0.6713, 0.9982], ["Si", 0.8376, 0.1679, 0.9998], ["C", 0.1655, 0.6643, 0.0139], ["C", 0.3305, 0.9994, 0.0132], ["C", 0.1676, 0.1674, 0.0139], ["C", 0.3319, 0.5001, 0.014], ["C", 0.4996, 0.8355, 0.0137], ["C", 0.4993, 0.3323, 0.0127], ["C", 0.6654, 0.6665, 0.0144], ["C", 0.8331, 0.0002, 0.0144], ["C", 0.6655, 0.1652, 0.0128], ["C", 0.8317, 0.5015, 0.0128], ["C", 0.0005, 0.8326, 0.0137], ["C", 0.0028, 0.3335, 0.0141], ["Si", 0.1664, 0.6661, 0.0568], ["Si", 0.3326, 0.0, 0.0564], ["Si", 0.1671, 0.1669, 0.0567], ["Si", 0.3327, 0.5, 0.0569], ["Si", 0.5, 0.8341, 0.0567], ["Si", 0.5, 0.333, 0.0565], ["Si", 0.6666, 0.6666, 0.0569], ["Si", 0.8332, 0.0002, 0.057], ["Si", 0.6662, 0.1661, 0.0564], ["Si", 0.8327, 0.5004, 0.0564], ["Si", 0.0002, 0.833, 0.0566], ["Si", 0.001, 0.3334, 0.0568], ["C", 0.1667, 0.5, 0.0711], ["C", 0.3333, 0.8333, 0.0711], ["C", 0.1667, 1.0, 0.0711], ["C", 0.3333, 0.3333, 0.0711], ["C", 0.5, 0.6667, 0.0711], ["C", 0.5, 0.1667, 0.0711], ["C", 0.6667, 0.5, 0.0711], ["C", 0.8333, 0.8333, 0.0711], ["C", 0.6667, 1.0, 0.0711], ["C", 0.8333, 0.3333, 0.0711], ["C", 0.0, 0.6667, 0.0711], ["C", 0.0, 0.1667, 0.0711], ["Si", 0.1667, 0.5, 0.114], ["Si", 0.3333, 0.8333, 0.114], ["Si", 0.1667, 1.0, 0.114], ["Si", 0.3333, 0.3333, 0.114], ["Si", 0.5, 0.6667, 0.114], ["Si", 0.5, 0.1667, 0.114], ["Si", 0.6667, 0.5, 0.114], ["Si", 0.8333, 0.8333, 0.114], ["Si", 0.6667, 1.0, 0.114], ["Si", 0.8333, 0.3333, 0.114], ["Si", 0.0, 0.6667, 0.114], ["Si", 0.0, 0.1667, 0.114], ["C", 0.1667, 0.6667, 0.1283], ["C", 0.3333, 0.0, 0.1283], ["C", 0.1667, 0.1667, 0.1283], ["C", 0.3333, 0.5, 0.1283], ["C", 0.5, 0.8333, 0.1283], ["C", 0.5, 0.3333, 0.1283], ["C", 0.6667, 0.6667, 0.1283], ["C", 0.8333, 0.0, 0.1283], ["C", 0.6667, 0.1667, 0.1283], ["C", 0.8333, 0.5, 0.1283], ["C", 0.0, 0.8333, 0.1283], ["C", 0.0, 0.3333, 0.1283], ["Si", 0.1667, 0.6667, 0.171], ["Si", 0.3333, 0.0, 0.171], ["Si", 0.1667, 0.1667, 0.171], ["Si", 0.3333, 0.5, 0.171], ["Si", 0.5, 0.8333, 0.171], ["Si", 0.5, 0.3333, 0.171], ["Si", 0.6667, 0.6667, 0.171], ["Si", 0.8333, 0.0, 0.171], ["Si", 0.6667, 0.1667, 0.171], ["Si", 0.8333, 0.5, 0.171], ["Si", 0.0, 0.8333, 0.171], ["Si", 0.0, 0.3333, 0.171], ["C", 1.0, 0.5, 0.1851], ["C", 0.1667, 0.8333, 0.1851], ["C", 0.0, 0.0, 0.1851], ["C", 0.1667, 0.3333, 0.1851], ["C", 0.3333, 0.6667, 0.1851], ["C", 0.3333, 0.1667, 0.1851], ["C", 0.5, 0.5, 0.1851], ["C", 0.6667, 0.8333, 0.1851], ["C", 0.5, 1.0, 0.1851], ["C", 0.6667, 0.3333, 0.1851], ["C", 0.8333, 0.6667, 0.1851], ["C", 0.8333, 0.1667, 0.1851], ["Si", 1.0, 0.5, 0.228], ["Si", 0.1667, 0.8333, 0.228], ["Si", 0.0, 0.0, 0.228], ["Si", 0.1667, 0.3333, 0.228], ["Si", 0.3333, 0.6667, 0.228], ["Si", 0.3333, 0.1667, 0.228], ["Si", 0.5, 0.5, 0.228], ["Si", 0.6667, 0.8333, 0.228], ["Si", 0.5, 1.0, 0.228], ["Si", 0.6667, 0.3333, 0.228], ["Si", 0.8333, 0.6667, 0.228], ["Si", 0.8333, 0.1667, 0.228], ["C", 0.1667, 0.6667, 0.2422], ["C", 0.3333, 0.0, 0.2422], ["C", 0.1667, 0.1667, 0.2422], ["C", 0.3333, 0.5, 0.2422], ["C", 0.5, 0.8333, 0.2422], ["C", 0.5, 0.3333, 0.2422], ["C", 0.6667, 0.6667, 0.2422], ["C", 0.8333, 0.0, 0.2422], ["C", 0.6667, 0.1667, 0.2422], ["C", 0.8333, 0.5, 0.2422], ["C", 0.0, 0.8333, 0.2422], ["C", 0.0, 0.3333, 0.2422], ["H", 0.1667, 0.6667, 0.2664], ["H", 0.3333, 0.0, 0.2664], ["H", 0.1667, 0.1667, 0.2664], ["H", 0.3333, 0.5, 0.2664], ["H", 0.5, 0.8333, 0.2664], ["H", 0.5, 0.3333, 0.2664], ["H", 0.6667, 0.6667, 0.2664], ["H", 0.8333, 0.0, 0.2664], ["H", 0.6667, 0.1667, 0.2664], ["H", 0.8333, 0.5, 0.2664], ["H", 0.0, 0.8333, 0.2664], ["H", 0.0, 0.3333, 0.2664], ["O", 0.8329, 0.6542, 0.6575], ["O", 0.5715, 0.9915, 0.7048], ["Zr", 0.1444, 0.9881, 0.6909], ["O", 0.223, 0.656, 0.9051], ["O", 0.3493, 0.7056, 0.7136], ["O", 0.3432, 0.46, 0.8407], ["Ta", 0.1473, 0.9531, 0.8753], ["O", 0.5016, 0.3016, 0.8226], ["O", 0.4937, 0.8377, 0.915], ["O", 0.4394, 0.7807, 0.7843], ["Zr", 0.7953, 0.8844, 0.6962], ["Zr", 0.9364, 0.554, 0.8636], ["O", 0.1484, 0.1227, 0.7233], ["O", 0.4706, 0.9943, 0.9608], ["Ta", 0.8682, 0.8623, 0.9343], ["Ta", 0.3806, 0.8669, 0.6891], ["O", 0.1153, 0.5973, 0.7773], ["O", 0.499, 0.0455, 0.8144], ["O", 0.3731, 0.3683, 0.7162], ["O", 0.165, 0.4231, 0.728], ["O", 0.9504, 0.8212, 0.7051], ["Zr", 0.6996, 0.6574, 0.7627], ["O", 0.8544, 0.1856, 0.963], ["Ta", 0.8358, 0.1268, 0.7613], ["O", 0.9292, 0.6473, 0.821], ["O", 0.6465, 0.3158, 0.6555], ["Ta", 0.2973, 0.3014, 0.9288], ["O", 0.6828, 0.1527, 0.9167], ["O", 0.3453, 0.4838, 0.7732], ["O", 0.9791, 0.4777, 0.9632], ["Zr", 0.1648, 0.5197, 0.6882], ["O", 0.1822, 0.3256, 0.9614], ["O", 0.4967, 0.0112, 0.655], ["O", 0.668, 0.8268, 0.9634], ["O", 0.2669, 0.0473, 0.8423], ["O", 0.8349, 0.0616, 0.7213], ["O", 0.861, 0.7965, 0.7892], ["O", 0.8465, 0.5953, 0.7483], ["O", 0.6752, 0.8393, 0.6584], ["O", 0.4965, 0.4904, 0.656], ["Zr", 0.6385, 0.3222, 0.746], ["O", 0.2865, 0.2406, 0.7851], ["O", 0.3125, 0.966, 0.9092], ["O", 0.5189, 0.1961, 0.8805], ["O", 0.1653, 0.3701, 0.6585], ["O", 0.8049, 0.1662, 0.6566], ["Zr", 0.4927, 0.1588, 0.9263], ["O", 0.7307, 0.9827, 0.7886], ["O", 0.8632, 0.0218, 0.9125], ["O", 0.894, 0.438, 0.9036], ["O", 0.1916, 0.8576, 0.6582], ["O", 0.6979, 0.8451, 0.8487], ["O", 0.6597, 0.0606, 0.8554], ["Ta", 0.2138, 0.2889, 0.7481], ["Zr", 0.0115, 0.7065, 0.7806], ["O", 0.5697, 0.4423, 0.7688], ["O", 0.9939, 0.5055, 0.6585], ["O", 0.5201, 0.2094, 0.7044], ["Ta", 0.6722, 0.1795, 0.6842], ["O", 0.9975, 0.0003, 0.6595], ["O", 0.8325, 0.6961, 0.9616], ["Ta", 0.4853, 0.3583, 0.6864], ["O", 0.7745, 0.259, 0.7654], ["Ta", 0.8315, 0.323, 0.9381], ["Zr", 0.2916, 0.6321, 0.7589], ["O", 0.7998, 0.3386, 0.7074], ["O", 0.4825, 0.3405, 0.9193], ["O", 0.285, 0.9369, 0.7111], ["O", 0.6833, 0.7511, 0.9086], ["O", 0.3234, 0.6895, 0.6579], ["Ta", 0.4398, 0.4303, 0.808], ["O", 0.6722, 0.3223, 0.9605], ["O", 0.6598, 0.4852, 0.7068], ["O", 0.3328, 0.1719, 0.9607], ["O", 0.9803, 0.919, 0.8505], ["O", 0.1024, 0.5026, 0.8535], ["O", 0.3284, 0.1788, 0.6596], ["O", 0.1087, 0.7675, 0.8678], ["Zr", 0.6841, 0.9511, 0.8911], ["O", 0.6685, 0.7517, 0.727], ["O", 0.1776, 0.9029, 0.7778], ["O", 0.3411, 0.4885, 0.9063], ["Ta", 0.3039, 0.808, 0.9323], ["O", 0.4738, 0.1566, 0.7621], ["O", 0.7826, 0.6248, 0.8656], ["Zr", 0.3327, 0.0752, 0.7966], ["Ta", 0.8131, 0.7569, 0.8356], ["O", 0.3468, 0.6823, 0.9626], ["O", 0.0022, 0.8587, 0.9101], ["Ta", 0.603, 0.207, 0.8448], ["O", 0.4866, 0.506, 0.9633], ["O", 0.6066, 0.6239, 0.8091], ["O", 0.4052, 0.7427, 0.8515], ["O", 0.1726, 0.8098, 0.9622], ["O", 0.0752, 0.6221, 0.7097], ["O", 0.7856, 0.3637, 0.8422], ["O", 0.0317, 0.2166, 0.77], ["Ta", 0.2808, 0.5681, 0.8694], ["Zr", 0.8853, 0.586, 0.6964], ["O", 0.9937, 0.9976, 0.9641], ["Zr", 0.5095, 0.6633, 0.9347], ["Zr", 0.5592, 0.8887, 0.8201], ["O", 0.1984, 0.1536, 0.9019]]}, "structure_after_r2scan": {"lattice_angstrom": [[9.228, 5.328, 0.0], [-9.228, 5.328, 0.0], [0.0, 0.0, 44.182]], "sites_fractional": [["Si", 0.9964, 0.5009, 0.6213], ["Si", 0.169, 0.8364, 0.6208], ["Si", 0.9987, 0.0007, 0.622], ["Si", 0.1646, 0.3391, 0.6221], ["Si", 0.3315, 0.6706, 0.6202], ["Si", 0.3316, 0.1694, 0.6215], ["Si", 0.4997, 0.5014, 0.6195], ["Si", 0.6671, 0.8343, 0.6213], ["Si", 0.4984, 0.0024, 0.6179], ["Si", 0.6635, 0.3317, 0.6185], ["Si", 0.8323, 0.666, 0.6213], ["Si", 0.8306, 0.1672, 0.6193], ["C", 0.1642, 0.6675, 0.6065], ["C", 0.3321, 0.0036, 0.6058], ["C", 0.1649, 0.1697, 0.6081], ["C", 0.3329, 0.5034, 0.6068], ["C", 0.5, 0.8346, 0.6064], ["C", 0.4974, 0.3333, 0.6058], ["C", 0.6668, 0.6683, 0.6066], ["C", 0.8334, 0.0009, 0.6068], ["C", 0.6654, 0.1671, 0.6046], ["C", 0.8311, 0.4998, 0.6063], ["C", 0.0001, 0.8346, 0.6073], ["C", 0.9979, 0.335, 0.6066], ["Si", 0.1658, 0.6666, 0.5636], ["Si", 0.3327, 0.0009, 0.5632], ["Si", 0.1662, 0.1672, 0.5642], ["Si", 0.333, 0.5006, 0.5637], ["Si", 0.5001, 0.833, 0.5634], ["Si", 0.4991, 0.3328, 0.5631], ["Si", 0.6669, 0.6671, 0.5636], ["Si", 0.8337, 0.9999, 0.5637], ["Si", 0.6665, 0.1668, 0.5625], ["Si", 0.8332, 0.5, 0.5634], ["Si", 0.0001, 0.8335, 0.564], ["Si", 0.9998, 0.3337, 0.5637], ["C", 0.1667, 0.5, 0.5491], ["C", 0.3333, 0.8333, 0.5491], ["C", 0.1667, 1.0, 0.5491], ["C", 0.3333, 0.3333, 0.5491], ["C", 0.5, 0.6667, 0.5491], ["C", 0.5, 0.1667, 0.5491], ["C", 0.6667, 0.5, 0.5491], ["C", 0.8333, 0.8333, 0.5491], ["C", 0.6667, 1.0, 0.5491], ["C", 0.8333, 0.3333, 0.5491], ["C", 0.0, 0.6667, 0.5491], ["C", 0.0, 0.1667, 0.5491], ["Si", 0.1667, 0.5, 0.5063], ["Si", 0.3333, 0.8333, 0.5063], ["Si", 0.1667, 1.0, 0.5063], ["Si", 0.3333, 0.3333, 0.5063], ["Si", 0.5, 0.6667, 0.5063], ["Si", 0.5, 0.1667, 0.5063], ["Si", 0.6667, 0.5, 0.5063], ["Si", 0.8333, 0.8333, 0.5063], ["Si", 0.6667, 1.0, 0.5063], ["Si", 0.8333, 0.3333, 0.5063], ["Si", 0.0, 0.6667, 0.5063], ["Si", 0.0, 0.1667, 0.5063], ["C", 0.1667, 0.6667, 0.492], ["C", 0.3333, 0.0, 0.492], ["C", 0.1667, 0.1667, 0.492], ["C", 0.3333, 0.5, 0.492], ["C", 0.5, 0.8333, 0.492], ["C", 0.5, 0.3333, 0.492], ["C", 0.6667, 0.6667, 0.492], ["C", 0.8333, 0.0, 0.492], ["C", 0.6667, 0.1667, 0.492], ["C", 0.8333, 0.5, 0.492], ["C", 0.0, 0.8333, 0.492], ["C", 0.0, 0.3333, 0.492], ["Si", 0.1667, 0.6667, 0.4493], ["Si", 0.3333, 0.0, 0.4493], ["Si", 0.1667, 0.1667, 0.4493], ["Si", 0.3333, 0.5, 0.4493], ["Si", 0.5, 0.8333, 0.4493], ["Si", 0.5, 0.3333, 0.4493], ["Si", 0.6667, 0.6667, 0.4493], ["Si", 0.8333, 0.0, 0.4493], ["Si", 0.6667, 0.1667, 0.4493], ["Si", 0.8333, 0.5, 0.4493], ["Si", 0.0, 0.8333, 0.4493], ["Si", 0.0, 0.3333, 0.4493], ["C", 1.0, 0.5, 0.4352], ["C", 0.1667, 0.8333, 0.4352], ["C", 0.0, 0.0, 0.4352], ["C", 0.1667, 0.3333, 0.4352], ["C", 0.3333, 0.6667, 0.4352], ["C", 0.3333, 0.1667, 0.4352], ["C", 0.5, 0.5, 0.4352], ["C", 0.6667, 0.8333, 0.4352], ["C", 0.5, 1.0, 0.4352], ["C", 0.6667, 0.3333, 0.4352], ["C", 0.8333, 0.6667, 0.4352], ["C", 0.8333, 0.1667, 0.4352], ["Si", 1.0, 0.5, 0.3923], ["Si", 0.1667, 0.8333, 0.3923], ["Si", 0.0, 0.0, 0.3923], ["Si", 0.1667, 0.3333, 0.3923], ["Si", 0.3333, 0.6667, 0.3923], ["Si", 0.3333, 0.1667, 0.3923], ["Si", 0.5, 0.5, 0.3923], ["Si", 0.6667, 0.8333, 0.3923], ["Si", 0.5, 1.0, 0.3923], ["Si", 0.6667, 0.3333, 0.3923], ["Si", 0.8333, 0.6667, 0.3923], ["Si", 0.8333, 0.1667, 0.3923], ["C", 0.1667, 0.6667, 0.378], ["C", 0.3333, 0.0, 0.378], ["C", 0.1667, 0.1667, 0.378], ["C", 0.3333, 0.5, 0.378], ["C", 0.5, 0.8333, 0.378], ["C", 0.5, 0.3333, 0.378], ["C", 0.6667, 0.6667, 0.378], ["C", 0.8333, 0.0, 0.378], ["C", 0.6667, 0.1667, 0.378], ["C", 0.8333, 0.5, 0.378], ["C", 0.0, 0.8333, 0.378], ["C", 0.0, 0.3333, 0.378], ["H", 0.1667, 0.6667, 0.3538], ["H", 0.3333, 0.0, 0.3538], ["H", 0.1667, 0.1667, 0.3538], ["H", 0.3333, 0.5, 0.3538], ["H", 0.5, 0.8333, 0.3538], ["H", 0.5, 0.3333, 0.3538], ["H", 0.6667, 0.6667, 0.3538], ["H", 0.8333, 0.0, 0.3538], ["H", 0.6667, 0.1667, 0.3538], ["H", 0.8333, 0.5, 0.3538], ["H", 0.0, 0.8333, 0.3538], ["H", 0.0, 0.3333, 0.3538], ["Si", 0.9997, 0.4961, 0.0003], ["Si", 0.1668, 0.8276, 0.9994], ["Si", 0.0016, 0.9987, 0.0008], ["Si", 0.17, 0.3307, 0.9986], ["Si", 0.3354, 0.6655, 0.0007], ["Si", 0.3318, 0.1637, 0.9987], ["Si", 0.5, 0.4993, 0.0007], ["Si", 0.6681, 0.8319, 0.0006], ["Si", 0.4962, 0.9968, 0.9984], ["Si", 0.6685, 0.3315, 0.9995], ["Si", 0.8336, 0.6693, 0.9987], ["Si", 0.8391, 0.1665, 0.0002], ["C", 0.167, 0.6628, 0.014], ["C", 0.3319, 0.9979, 0.0134], ["C", 0.1683, 0.1655, 0.014], ["C", 0.3333, 0.4984, 0.0142], ["C", 0.5011, 0.834, 0.0138], ["C", 0.5009, 0.3309, 0.0129], ["C", 0.6669, 0.6649, 0.0146], ["C", 0.8343, 0.9988, 0.0144], ["C", 0.6669, 0.1637, 0.0128], ["C", 0.833, 0.5002, 0.0131], ["C", 0.0022, 0.8313, 0.0138], ["C", 0.0043, 0.3325, 0.0143], ["Si", 0.1666, 0.6657, 0.0569], ["Si", 0.3327, 0.9996, 0.0564], ["Si", 0.1671, 0.1665, 0.0567], ["Si", 0.3327, 0.4996, 0.0569], ["Si", 0.5003, 0.8338, 0.0568], ["Si", 0.5003, 0.3327, 0.0565], ["Si", 0.6668, 0.6662, 0.057], ["Si", 0.8333, 0.9999, 0.057], ["Si", 0.6663, 0.1656, 0.0564], ["Si", 0.8328, 0.5002, 0.0564], ["Si", 0.0006, 0.8327, 0.0566], ["Si", 0.0014, 0.3332, 0.0568], ["C", 0.1667, 0.5, 0.0711], ["C", 0.3333, 0.8333, 0.0711], ["C", 0.1667, 1.0, 0.0711], ["C", 0.3333, 0.3333, 0.0711], ["C", 0.5, 0.6667, 0.0711], ["C", 0.5, 0.1667, 0.0711], ["C", 0.6667, 0.5, 0.0711], ["C", 0.8333, 0.8333, 0.0711], ["C", 0.6667, 1.0, 0.0711], ["C", 0.8333, 0.3333, 0.0711], ["C", 0.0, 0.6667, 0.0711], ["C", 0.0, 0.1667, 0.0711], ["Si", 0.1667, 0.5, 0.114], ["Si", 0.3333, 0.8333, 0.114], ["Si", 0.1667, 1.0, 0.114], ["Si", 0.3333, 0.3333, 0.114], ["Si", 0.5, 0.6667, 0.114], ["Si", 0.5, 0.1667, 0.114], ["Si", 0.6667, 0.5, 0.114], ["Si", 0.8333, 0.8333, 0.114], ["Si", 0.6667, 1.0, 0.114], ["Si", 0.8333, 0.3333, 0.114], ["Si", 0.0, 0.6667, 0.114], ["Si", 0.0, 0.1667, 0.114], ["C", 0.1667, 0.6667, 0.1283], ["C", 0.3333, 0.0, 0.1283], ["C", 0.1667, 0.1667, 0.1283], ["C", 0.3333, 0.5, 0.1283], ["C", 0.5, 0.8333, 0.1283], ["C", 0.5, 0.3333, 0.1283], ["C", 0.6667, 0.6667, 0.1283], ["C", 0.8333, 0.0, 0.1283], ["C", 0.6667, 0.1667, 0.1283], ["C", 0.8333, 0.5, 0.1283], ["C", 0.0, 0.8333, 0.1283], ["C", 0.0, 0.3333, 0.1283], ["Si", 0.1667, 0.6667, 0.171], ["Si", 0.3333, 0.0, 0.171], ["Si", 0.1667, 0.1667, 0.171], ["Si", 0.3333, 0.5, 0.171], ["Si", 0.5, 0.8333, 0.171], ["Si", 0.5, 0.3333, 0.171], ["Si", 0.6667, 0.6667, 0.171], ["Si", 0.8333, 0.0, 0.171], ["Si", 0.6667, 0.1667, 0.171], ["Si", 0.8333, 0.5, 0.171], ["Si", 0.0, 0.8333, 0.171], ["Si", 0.0, 0.3333, 0.171], ["C", 1.0, 0.5, 0.1851], ["C", 0.1667, 0.8333, 0.1851], ["C", 0.0, 0.0, 0.1851], ["C", 0.1667, 0.3333, 0.1851], ["C", 0.3333, 0.6667, 0.1851], ["C", 0.3333, 0.1667, 0.1851], ["C", 0.5, 0.5, 0.1851], ["C", 0.6667, 0.8333, 0.1851], ["C", 0.5, 1.0, 0.1851], ["C", 0.6667, 0.3333, 0.1851], ["C", 0.8333, 0.6667, 0.1851], ["C", 0.8333, 0.1667, 0.1851], ["Si", 1.0, 0.5, 0.228], ["Si", 0.1667, 0.8333, 0.228], ["Si", 0.0, 0.0, 0.228], ["Si", 0.1667, 0.3333, 0.228], ["Si", 0.3333, 0.6667, 0.228], ["Si", 0.3333, 0.1667, 0.228], ["Si", 0.5, 0.5, 0.228], ["Si", 0.6667, 0.8333, 0.228], ["Si", 0.5, 1.0, 0.228], ["Si", 0.6667, 0.3333, 0.228], ["Si", 0.8333, 0.6667, 0.228], ["Si", 0.8333, 0.1667, 0.228], ["C", 0.1667, 0.6667, 0.2422], ["C", 0.3333, 0.0, 0.2422], ["C", 0.1667, 0.1667, 0.2422], ["C", 0.3333, 0.5, 0.2422], ["C", 0.5, 0.8333, 0.2422], ["C", 0.5, 0.3333, 0.2422], ["C", 0.6667, 0.6667, 0.2422], ["C", 0.8333, 0.0, 0.2422], ["C", 0.6667, 0.1667, 0.2422], ["C", 0.8333, 0.5, 0.2422], ["C", 0.0, 0.8333, 0.2422], ["C", 0.0, 0.3333, 0.2422], ["H", 0.1667, 0.6667, 0.2664], ["H", 0.3333, 0.0, 0.2664], ["H", 0.1667, 0.1667, 0.2664], ["H", 0.3333, 0.5, 0.2664], ["H", 0.5, 0.8333, 0.2664], ["H", 0.5, 0.3333, 0.2664], ["H", 0.6667, 0.6667, 0.2664], ["H", 0.8333, 0.0, 0.2664], ["H", 0.6667, 0.1667, 0.2664], ["H", 0.8333, 0.5, 0.2664], ["H", 0.0, 0.8333, 0.2664], ["H", 0.0, 0.3333, 0.2664], ["O", 0.8319, 0.6586, 0.6581], ["O", 0.5771, 0.9863, 0.7052], ["Zr", 0.1542, 0.9848, 0.6902], ["O", 0.2328, 0.6519, 0.9055], ["O", 0.3547, 0.6991, 0.7136], ["O", 0.3532, 0.4542, 0.8408], ["Ta", 0.1556, 0.9466, 0.8756], ["O", 0.5073, 0.2931, 0.8227], ["O", 0.5003, 0.8357, 0.9158], ["O", 0.447, 0.7698, 0.7847], ["Zr", 0.8033, 0.8737, 0.6942], ["Zr", 0.945, 0.5464, 0.8637], ["O", 0.1567, 0.1152, 0.7236], ["O", 0.4722, 0.9894, 0.961], ["Ta", 0.8734, 0.8568, 0.9345], ["Ta", 0.3879, 0.8611, 0.689], ["O", 0.1243, 0.5867, 0.7782], ["O", 0.505, 0.0359, 0.8147], ["O", 0.384, 0.3603, 0.7169], ["O", 0.1753, 0.4175, 0.7279], ["O", 0.9636, 0.8159, 0.7051], ["Zr", 0.7077, 0.6513, 0.7626], ["O", 0.8578, 0.1834, 0.9634], ["Ta", 0.843, 0.1144, 0.7602], ["O", 0.9415, 0.6412, 0.8212], ["O", 0.6486, 0.3129, 0.6559], ["Ta", 0.3006, 0.2957, 0.9292], ["O", 0.6859, 0.1514, 0.9174], ["O", 0.3537, 0.4762, 0.7733], ["O", 0.981, 0.4771, 0.9636], ["Zr", 0.1673, 0.5138, 0.6881], ["O", 0.1864, 0.3237, 0.9616], ["O", 0.4987, 0.0073, 0.6553], ["O", 0.6703, 0.8228, 0.9636], ["O", 0.274, 0.038, 0.8423], ["O", 0.8422, 0.0478, 0.7205], ["O", 0.8708, 0.7879, 0.7892], ["O", 0.8538, 0.5879, 0.7483], ["O", 0.6737, 0.837, 0.6583], ["O", 0.4984, 0.4871, 0.6564], ["Zr", 0.6477, 0.3146, 0.7458], ["O", 0.2947, 0.2328, 0.785], ["O", 0.3169, 0.9608, 0.9094], ["O", 0.5244, 0.1896, 0.8804], ["O", 0.1647, 0.3644, 0.6586], ["O", 0.8095, 0.1643, 0.6563], ["Zr", 0.4974, 0.1543, 0.9264], ["O", 0.7404, 0.9719, 0.7881], ["O", 0.8654, 0.0161, 0.913], ["O", 0.9042, 0.433, 0.9037], ["O", 0.1916, 0.852, 0.658], ["O", 0.7085, 0.8398, 0.8485], ["O", 0.6674, 0.0546, 0.8554], ["Ta", 0.2215, 0.2815, 0.7481], ["Zr", 0.0201, 0.6958, 0.7803], ["O", 0.5812, 0.4357, 0.7691], ["O", 0.9953, 0.506, 0.6587], ["O", 0.5244, 0.2026, 0.7045], ["Ta", 0.6763, 0.1732, 0.6841], ["O", 0.999, 0.9944, 0.6597], ["O", 0.8351, 0.692, 0.962], ["Ta", 0.4941, 0.3543, 0.686], ["O", 0.7811, 0.246, 0.7647], ["Ta", 0.8367, 0.3208, 0.9386], ["Zr", 0.2993, 0.6241, 0.7587], ["O", 0.8049, 0.3281, 0.7076], ["O", 0.4864, 0.335, 0.9198], ["O", 0.2903, 0.9287, 0.7111], ["O", 0.6878, 0.7445, 0.9092], ["O", 0.3247, 0.684, 0.658], ["Ta", 0.4474, 0.4229, 0.808], ["O", 0.6766, 0.3203, 0.9608], ["O", 0.6696, 0.4785, 0.7066], ["O", 0.3349, 0.1684, 0.9612], ["O", 0.9877, 0.9114, 0.8509], ["O", 0.1117, 0.4958, 0.8541], ["O", 0.3316, 0.1746, 0.6597], ["O", 0.1161, 0.7609, 0.869], ["Zr", 0.6888, 0.9433, 0.891], ["O", 0.6812, 0.744, 0.7261], ["O", 0.1877, 0.8916, 0.7781], ["O", 0.347, 0.4837, 0.9065], ["Ta", 0.3081, 0.8034, 0.9329], ["O", 0.484, 0.149, 0.7625], ["O", 0.7918, 0.6188, 0.8654], ["Zr", 0.3405, 0.0668, 0.7964], ["Ta", 0.8226, 0.7503, 0.8352], ["O", 0.3499, 0.6778, 0.963], ["O", 0.0092, 0.856, 0.9105], ["Ta", 0.6088, 0.199, 0.8449], ["O", 0.4904, 0.5035, 0.9637], ["O", 0.6153, 0.6161, 0.8092], ["O", 0.4175, 0.7389, 0.8523], ["O", 0.176, 0.8063, 0.9624], ["O", 0.0782, 0.6125, 0.7109], ["O", 0.7914, 0.3561, 0.8427], ["O", 0.0387, 0.2068, 0.7697], ["Ta", 0.2909, 0.5631, 0.8695], ["Zr", 0.8933, 0.5867, 0.6958], ["O", 0.9962, 0.9935, 0.9642], ["Zr", 0.5138, 0.6597, 0.9352], ["Zr", 0.5695, 0.8826, 0.8198], ["O", 0.203, 0.1482, 0.9024]]}, "definitions": "The barrier for holes is the channel's valence edge less the insulator's, and that for electrons is the insulator's conduction edge less the channel's. By our own rule, the glass's valence edge passes over one filled level for every 20 anions, which in oxides usually puts it 0.2 to 0.7 eV under the highest, and with nitrogen can put it further. Its conduction edge passes over up to as many empty levels that are spread over fewer than ten atoms.", "run_times": ["r²SCAN and HSE06 on the channel's crystal (8 atoms): 8 s on 16 vCPUs (Intel Xeon).", "melt, quench and vibrations of the glass with PET-MAD, 6 runs (104 atoms): 978 to 2,252 s each on 4 vCPUs (AMD EPYC, Intel Xeon).", "r²SCAN relaxation of the glass in the DFT code, 6 runs (104 atoms): 138 to 628 s each on 16 vCPUs (AMD EPYC, Intel Xeon).", "levels of the glass in the DFT code, once with HSE06 and twice with dielectric-dependent PBE0, 6 runs (104 atoms): 210 to 450 s each on 16 vCPUs (AMD EPYC).", "melt and quench of the insulator on the channel with PET-MAD, 10 runs (271 atoms): 586 to 1,545 s each on 16 vCPUs (AMD EPYC, Intel Xeon).", "r²SCAN relaxation of the stack in the DFT code, 10 runs (367 atoms): 159 to 639 s each on 16 vCPUs (AMD EPYC, Intel Xeon)."]}